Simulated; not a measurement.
{"formula": "Tl4As2O7", "space_group": "P-3m1", "property": "orbital make-up of the electronic states", "method": {"name": "r²SCAN, with Löwdin's projections of the states", "program": "our DFT code", "known_error": "In our tests on 61 crystals, our DFT code and VASP agreed within 0.05 eV on a centre and 1 point on a share nine times in ten, but another choice of orbitals often changes a share by 10 to 60% of itself, and typically moves a centre by 0.1 eV, or by 0.3 for an early metal's d and 0.7 for a metal's p."}, "notes": ["Our DFT code projects the states on free atoms' orbitals, made orthogonal by Löwdin's method, and our own script averages over energy, so counts and shares are approximate.", "A shell's centre is the mean energy of the middle 80% of its filled states, over all its element's atoms, and its marks are the means around their 10% and 90% points. Its count includes its share of the bonds, so a formally empty shell has one too.", "What a shell has below the lowest energy that is counted, as in the 2s bands of N, O and F, is left out, so its count can be short.", "Energies are from the valence-band top, and states are counted down to −12 eV, or −17 for Tl 6s and As 4s. A shell may have gaps between its marks, so its centre is a mean and needn't be a level. Weight in a distant band can pull a mark far out, and the centre too.", "The shares of the highest filled and the lowest empty state are means over any states that are degenerate with them. Those within 0.3 eV can differ, since a flatter band nearby can outweigh that state.", "The rest of the states lies in shells that aren't named, such as most elements' outer s, or in no orbital, as between the atoms.", "These states are calculated without spin–orbit coupling, which would split Tl 6p.", "The remaining notes are on the crystal's structure and ground state.", "The gap in r²SCAN is typically 20 to 30% too narrow, by our tests.", "With spin–orbit coupling a gap in r²SCAN is usually too narrow, so it needn't be nearer the real one than the gap without."], "structure": {"cell": {"a": 5.958, "c": 7.637}, "sites": [["Tl", "2d", "1/3", "2/3", 0.0697], ["Tl", "2d", "1/3", "2/3", 0.5799], ["As", "2c", 0, 0, 0.2319], ["O", "1a", 0, 0, 0], ["O", "6i", 0.1564, 0.8436, 0.29]], "relaxed_in": "r²SCAN", "starting_structure": "a calculated one, made by putting other elements into a structure from the Materials Project or the Crystallography Open Database and relaxing it with the learned potential PET-OMat"}, "values": {"filled_shells": {"Tl 6s": {"electrons_per_atom": 1.7, "centre_eV": -2.8, "lower_mark_eV": -5.3, "upper_mark_eV": -0.3}, "Tl 6p": {"electrons_per_atom": 0.7, "centre_eV": -2.92, "lower_mark_eV": -5.8, "upper_mark_eV": -0.6}, "As 4s": {"electrons_per_atom": 0.5, "centre_eV": -8.69, "lower_mark_eV": -10.4, "upper_mark_eV": -5.9}, "As 4p": {"electrons_per_atom": 1.2, "centre_eV": -4.89, "lower_mark_eV": -8.0, "upper_mark_eV": -2.5}, "O 2p": {"electrons_per_atom": 4.9, "centre_eV": -2.62, "lower_mark_eV": -6.3, "upper_mark_eV": -0.8}}, "shares_within_0.3_eV_of_the_valence_band_top_percent": {"O 2p": 48, "Tl 6s": 41, "Tl 6p": 8, "As 4p": 1, "the rest": 2}, "shares_within_0.3_eV_of_the_conduction_band_bottom_percent": {"Tl 6p": 69, "O 2p": 13, "As 4s": 3, "Tl 6s": 1, "the rest": 14}, "shares_of_the_highest_filled_state_percent": {"Tl 6s": 50, "O 2p": 42, "Tl 6p": 5, "As 4p": 1, "the rest": 2}, "shares_of_the_lowest_empty_state_percent": {"Tl 6p": 71, "O 2p": 13, "As 4s": 2, "the rest": 14}}, "ground_state": {"method": "r²SCAN", "program": "our DFT code", "energy_above_hull_meV_per_atom": 16, "magnetic_order": "none"}, "run_times": {"this_property": ["Our DFT code, r²SCAN single point with density of states (13 atoms, 100 k-points, 968-point k-mesh for the density of states): 20 s on 16 vCPUs (Intel Xeon)."]}}